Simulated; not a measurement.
{"formula": "Cu2ZnHfS4", "space_group": "I-42m", "property": "second-order optical susceptibility", "method": {"name": "r²SCAN perturbation theory to third order, for the electrons at low frequency with the ions held", "program": "The DFT code, with our own scripts for the figures over directions", "known_error": "In our tests on CdTe, ZnGeP₂, GaAs and ZnO, whose gaps in r²SCAN are under 1.5 eV, the largest entries were 1.2, 1.2, 1.35 and 3.2 times those measured with infrared light (ZnO's by Zu et al., arXiv:2304.14532), and a smaller entry was far rougher."}, "notes": ["The response has local fields but no excitons, and keeps r²SCAN's own gap, which is about 1.5 eV on its k-mesh, though a mesh can miss the band edges.", "d is half of χ⁽²⁾, in Voigt's notation with x, y and z along a, b and c. Symmetry, and Kleinman's at low frequency, gives the entries that aren't listed, and all change sign in the inverted crystal.", "A powder's d is Kurtz and Perry's root mean square over orientations, which ignores phase matching. The largest d is a size, without its sign.", "Copper's filled 3d levels lie too high in r²SCAN, which often makes the gap far too narrow, so the electrons' response may be several times too large.", "A direction in square brackets is a lattice vector's.", "The values leave out spin–orbit coupling.", "The remaining notes are on the crystal's structure and ground state.", "r²SCAN puts Cu's and Ag's filled d levels too high, so such a compound's gap is typically 0.6 to 1.1 eV too narrow, and can close."], "values": {"powder_d_pm_per_V": 18.0, "largest_d_with_pump_and_harmonic_polarised_alike_pm_per_V": 24.6, "light_polarised_for_that_d": "along [221]", "d_pm_per_V": {"d14": 21.3}, "refractive_indices_for_light_polarised": {"across c": 2.707, "along c": 2.791}, "miller_ratio_pm_per_V": 0.066}, "structure": {"cell": {"a": 5.451, "c": 10.617}, "sites": [["Cu", "4d", 0, 0.5, 0.25], ["Zn", "2a", 0, 0, 0], ["Hf", "2b", 0, 0, 0.5], ["S", "8i", 0.2445, 0.2445, 0.1306]], "relaxed_in": "r²SCAN", "starting_structure": "a calculated one from the Alexandria database"}, "ground_state": {"method": "r²SCAN", "program": "dft", "energy_above_hull_meV_per_atom": 69, "magnetic_order": "none"}, "notes_on_the_results": {"notes": ["Miller's ratio is the powder's d over the cube of the mean linear susceptibility. The run bounds its own numerical error at 0.02 pm/V in an entry of d."]}, "run_times": {"this_property": ["r²SCAN DFPT Raman tensors and χ⁽²⁾ with their ground state (8 atoms, 5×5×5 k-mesh, further k-points of its own for the field's response): 49 s on 16 vCPUs (Intel Xeon)."]}}